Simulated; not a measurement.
{"property": "capture of carriers at a defect's level", "host": "wurtzite GaN", "formula": "GaN", "space_group": "P6_3mc", "defect": "B on a site of Ga next to Fe on a site of Ga", "symbol": "B_Ga–Fe_Ga", "level": "(0/-1)", "series": ["Capture at the levels of B_Ga–Fe_Ga in wurtzite GaN", "Capture at the (0/-1) level of B_Ga in wurtzite GaN, alone and with a neighbouring defect", "Capture at the (0/-1) level of Fe_Ga in wurtzite GaN, alone and with a neighbouring defect"], "method": "Every value is calculated by DFT, and not measured, in our plane-wave PAW DFT code. Each is under its method's name: the screened hybrid HSE06; DD-r²SCAN, which is r²SCAN with a share of 1/ε∞ = 0.184 of unscreened exact exchange; the middle-range hybrid HISS; or plain r²SCAN, whose gap is too narrow. The cell has 156 sites, on r²SCAN's lattice, with one mean-value k-point and smooth cutoffs centred on 480 eV (HSE06 and HISS) and 510 eV (DD-r²SCAN and r²SCAN). Each charge's start came from a search of many sites, shapes and spins in r²SCAN and HSE06, on an earlier build. HSE06 relaxed those starts. To find two states that a downhill path joins, one charge's structure is then given the other charge and relaxed. Each method relaxed both states at those spins, and followed each along the line through the minima, with closed shells kept unpolarised. Lower electronic states were searched for at both minima's structures, and not at the other points. The points take a looser SCF tolerance than the default, which moved a test's energy by under 0.2 meV. Where the carrier leaves its orbital on the defect, the difference of the two curves is extended as a straight line. Levels have Kumagai and Oba's correction (Phys. Rev. B 89, 195205), and count from that method's own band edges. The ions beyond the cell are added, as a second vibration that a point charge displaces, to the relaxation energies, Huang–Rhys factors, light, barriers and cross-sections. Cross-sections follow Alkauskas, Yan and Van de Walle (Phys. Rev. B 90, 075202), on each method's anharmonic curves. All take HSE06's electron–phonon coupling with the bands within 26 meV of the edge, uncorrected for the cell's charge, and a point charge's Sommerfeld factor at HSE06's harmonic mean mass. That analysis is by our own code. There is no spin–orbit coupling, dispersion term, vibrational entropy or narrowing of the gap by vibrations.", "lab_check": {"result": "This kind missed most of the marks that were set before it was compared with measurements. Only its levels passed. The figures are HSE06's, mostly for Si, Ge and GaN, and no gate oxide or silicon nitride was checked.", "levels": "Passed in HSE06 and DD-r²SCAN, and missed in the other two. 55 of 57 were found, and missed by 0.13 eV on average (10% of the gap), and by up to 0.67. DD-r²SCAN's missed by 0.13, HISS's by 0.18 and r²SCAN's by 0.28. Differences within a host missed by 0.14 eV, which is 90% of their mean size, though those over 0.2 eV had the right sign in 93% of pairs. The only three in oxides (Ga₂O₃ and ZnO) were all about 0.4 eV too shallow (34 to 71% of their depth). HSE06's gaps of GaN and AlN are 8% too narrow, and the other hybrids' 5 to 16% too wide. Oxides' gaps may be further off.", "relaxation_energies": "Missed. 20 were too large by 0.17 eV on average (53% of the measured mean), as an offset and not a factor, and the other hybrids' were larger still. In GaN about 0.07 eV of that comes from how the measured ones are defined. Changes within a host were good to 28%, and those over 0.1 eV had the right sign in 96% of pairs. Ten phonon energies were 37% too low, largely as they leave out the ions beyond the cell.", "light": "Missed. All 16 energies were too low, by 0.45 eV on average (17%; DD-r²SCAN's missed by 12% and HISS's by 11%) and by up to 1.3 in ZnO, though changes over 0.2 eV within a host all had the right sign. Ten widths in GaN were within 11% on average, but their order was unreliable.", "cross_sections": "Missed badly. 30 of 44 got a value. The 16 that release under three times their relaxation energy were off by a median factor of 10, and by up to 10⁵. The other 14 were off by a median factor of about 6,000, and by up to 10¹⁰ or more, nearly all too low, as were all 7 at attractive centres.", "barriers": "Missed. The cross-sections' own had a value for only 11, which missed by 0.02 eV on average, or as much as their size. Of the 16 classical barriers on the curves, 8 were under 0.1 eV, and the rest were 0.12 to 2.3 eV. So a high barrier or a small cross-section here doesn't show that the real capture is slow."}, "known_error": "A random sample, of 69 levels of 25 defects, was repeated in HSE06 in a cell about twice as large, at one k-point. In gaps over 2 eV the levels moved by 0.3% of the gap on average, the relaxation energies by 1.5% of their mean and the barriers by 5% of theirs. In narrower gaps those were 1.3%, 7% and 27%, the last mostly in a few cases. Cross-sections typically moved under twofold, but at worst by over 10⁵ (in Ge). By the later, fuller set of those repeats, about one in nine distances between the minima, and one in seven Huang–Rhys factors, moved by 10% or more. Searching 26 crossings in all coordinates changed their barriers by about 20% of their mean, and lowered 5 by over 0.1 eV. In a small cell, VASP's HSE06 repeated 172 sums of the two relaxation energies to 0.3% of their mean in the wider gaps, and to 0.5% in the narrower. In one more it ended in another electronic state, and was 55% higher. A barrier that rests on an extended curve is rough. Searching 61 defects again, with three times the random moves, found a lower state at 7 of their 183 stable charges (4%).", "definitions": "Q is the mass-weighted distance along the straight line from the higher charge's minimum (x = 0) to the lower's (x = 1). A charge's relaxation energy is its energy at the other's structure above its own minimum. Its phonon energy is from the cell's curvature along Q about that minimum, and its Huang–Rhys factor counts the phonons in its relaxation. A barrier on the curves is the least classical energy at which the two states meet, with the carrier at its band's edge. Tunnelling or a crossing off the line can make a real activation energy far lower, and a repulsive centre's field adds to it. Marcus's is (released − λ)²/4λ, for the mean relaxation energy λ, where the two are within twofold. A capture is inverted if it releases more than the final charge's relaxation energy. Light's energies are vertical ones, between the level and that band's edge. They're given where they lie in the gap and both charges keep the carrier on the defect, and don't show that it glows. A width is at half height, for a Gaussian. It takes one vibration along the line for all those in the cell, and so is narrower than they would give wherever soft and stiff ones both take part. A cross-section is for direct capture by many phonons alone, into one final structure, and is the coefficient over √(3kT/m), with the density-of-states mass. It leaves out capture through excited or hydrogen-like states, other vibrations, Auger capture and light, so a real one can be far larger. The carrier is taken to be in its band, though many oxides trap holes by themselves. A host's atom between the sites, with an empty site beside it, has sometimes just swung aside by about 1 Å, with its bonds whole. A small v is a vacancy.", "band_gap_eV": {"HSE06": 3.21, "DD-r²SCAN": 3.69, "HISS": 4.06, "r²SCAN": 2.36}, "level_above_valence_band_eV": {"HSE06": 2.56, "DD-r²SCAN": 2.91, "HISS": 2.61, "r²SCAN": 2.32}, "distance_between_the_minima_u½Å": {"HSE06": 1.0, "DD-r²SCAN": 1.01, "HISS": 1.02, "r²SCAN": 0.98}, "longest_move_of_an_atom_Å": {"HSE06": 0.09, "DD-r²SCAN": 0.09, "HISS": 0.09, "r²SCAN": 0.08}, "part_of_each_relaxation_energy_from_ions_beyond_the_cell_eV": 0.14, "states": [{"charge": 0, "net_spin_μB": 5, "structure_in_HSE06": "One Fe lies on a 4-fold site of Ga, with 4 N at 1.95 to 2.02 Å. Those two atoms are 3.12 Å apart.", "relaxation_energy_eV": {"HSE06": 0.56, "DD-r²SCAN": 0.58, "HISS": 0.63, "r²SCAN": 0.48}, "phonon_energy_meV": {"HSE06": 60, "DD-r²SCAN": 61, "HISS": 65, "r²SCAN": 55}, "Huang_Rhys_factor": {"HSE06": 8.5, "DD-r²SCAN": 8.7, "HISS": 9.1, "r²SCAN": 7.7}}, {"charge": -1, "net_spin_μB": 4, "structure_in_HSE06": "One B lies on a 4-fold site of Ga, with 4 N at 1.59 to 1.70 Å. One Fe lies on a 4-fold site of Ga, with 4 N at 2.04 to 2.08 Å. Those two atoms are 3.13 Å apart.", "relaxation_energy_eV": {"HSE06": 0.55, "DD-r²SCAN": 0.56, "HISS": 0.62, "r²SCAN": 0.46}, "phonon_energy_meV": {"HSE06": 57, "DD-r²SCAN": 58, "HISS": 61, "r²SCAN": 53}, "Huang_Rhys_factor": {"HSE06": 8.6, "DD-r²SCAN": 8.8, "HISS": 9.4, "r²SCAN": 7.6}}], "electron_capture": {"reaction": "B_Ga–Fe_Ga(0) + e⁻ → B_Ga–Fe_Ga(-1)", "centre": "neutral", "energy_released_eV": {"HSE06": 0.65, "DD-r²SCAN": 0.78, "HISS": 1.45, "r²SCAN": 0.04}, "barrier_on_the_curves_eV": {"HSE06": 0.01, "DD-r²SCAN": 0.02}, "Marcus's_barrier_eV": {"HSE06": 0.0, "DD-r²SCAN": 0.02, "HISS": 0.27, "r²SCAN": 0.1}, "emitted_light_eV": {"HSE06": 0.1, "DD-r²SCAN": 0.21, "HISS": 0.82}, "its_width_at_0_K_eV": {"HISS": 0.49}, "absorbed_light_that_frees_the_carrier_eV": {"HSE06": 1.21, "DD-r²SCAN": 1.35, "HISS": 2.08, "r²SCAN": 0.52}, "doubts_on_the_cross_section": "The coupling along the line is very weak, as it is where symmetry forbids it, so other vibrations, or a band just past the edge, may carry the capture.", "direct_multiphonon_cross_section_at_300_K_cm²": {"HSE06": 4e-18, "DD-r²SCAN": 3e-18, "HISS": 3.4e-20, "r²SCAN": 8.1e-20}, "its_range_among_the_hybrids_in_decades": 2.1, "in_HSE06": {"coupling_eV_per_u½Å": 0.0018, "coupling_taken_at": "B_Ga–Fe_Ga(-1)", "Sommerfeld_factor_at_300_K": 1.0, "coefficient_at_300_K_cm³_per_s": 1e-10, "cross_section_cm²": {"150 K": 5.7e-18, "450 K": 3.1e-18}, "its_activation_energy_near_300_K_eV": -0.01}}, "hole_capture": {"reaction": "B_Ga–Fe_Ga(-1) + h⁺ → B_Ga–Fe_Ga(0)", "centre": "attractive", "energy_released_eV": {"HSE06": 2.56, "DD-r²SCAN": 2.91, "HISS": 2.61, "r²SCAN": 2.32}, "barrier_on_the_curves_eV": {"DD-r²SCAN": "over 2.5"}, "Marcus's_barrier_eV": {"HSE06": 1.83, "DD-r²SCAN": 2.41, "HISS": 1.57, "r²SCAN": 1.82}, "emitted_light_eV": {"HSE06": 2.0, "DD-r²SCAN": 2.34, "HISS": 1.98, "r²SCAN": 1.84}, "its_width_at_0_K_eV": {"HSE06": 0.45, "DD-r²SCAN": 0.46, "HISS": 0.49, "r²SCAN": 0.42}, "absorbed_light_that_frees_the_carrier_eV": {"HSE06": 3.11, "DD-r²SCAN": 3.48, "HISS": 3.23}, "doubts_on_the_cross_section": "In HSE06 the capture releases over three times its relaxation energy, where one vibration gives far too little, and other routes usually take over. An attractive centre often captures much faster through its hydrogen-like states.", "direct_multiphonon_cross_section_at_300_K_cm²": {"HSE06": "under 1e-24", "DD-r²SCAN": "under 1e-24", "HISS": "under 1e-24", "r²SCAN": "under 1e-24"}, "in_HSE06": {"coupling_eV_per_u½Å": 0.0049, "coupling_taken_at": "B_Ga–Fe_Ga(0)", "Sommerfeld_factor_at_300_K": 12.0}}, "agreement_between_methods": {"the_level_lies": {"in the gap's upper half": "HSE06, DD-r²SCAN, HISS and r²SCAN"}, "the_lower_barrier_on_the_curves_is": {"the electron's": "HSE06, DD-r²SCAN, HISS and r²SCAN"}, "the_electron's_capture_is": {"inverted": "HSE06, DD-r²SCAN and HISS", "not inverted": "r²SCAN"}, "the_hole's_capture_is": {"inverted": "HSE06, DD-r²SCAN, HISS and r²SCAN"}, "range_of_λ_among_the_hybrids_as_percent_of_its_mean": 13}, "atoms_in_HSE06": {"orbital_that_takes_the_carrier": "By Löwdin's projections at x = 0.5 and one k-point, which can make like atoms differ, it has 90% on Fe1 (mostly d), and 0% on the half of the atoms that is furthest from the defect.", "bonds_and_near_distances_that_change_most_Å_from_0_to_-1": ["N6–Fe1 1.964 → 2.060", "N5–Fe1 1.954 → 2.044", "N7–Fe1 1.986 → 2.054", "N1–Fe1 2.020 → 2.084", "N1–B1 1.646 → 1.585", "N7–Ga1 1.956 → 1.910"], "columns": "atom | place at x = 0, in Å from the defect's middle | move to x = 1, in Å | moments at x = 0 and 1, in μB | Bader charges likewise", "nearest_atoms": ["B1 | -0.78 -1.35 0.00 | -0.02 0.01 -0.01 | 0.01 0.01 | 2.17 2.18", "Fe1 | 0.78 1.35 0.00 | -0.03 0.01 -0.02 | 4.06 3.55 | 1.61 1.23", "N1 | -0.79 0.20 -0.54 | -0.06 -0.06 -0.01 | 0.15 0.06 | -1.78 -1.84", "N2 | -2.13 -2.14 -0.54 | -0.02 -0.03 0.00 | 0.01 0.00 | -1.78 -1.78", "N3 | 0.58 -2.13 -0.54 | 0.00 -0.01 -0.01 | 0.00 0.00 | -1.78 -1.77", "N4 | -0.78 -1.35 1.69 | -0.01 0.00 0.00 | 0.00 0.00 | -1.77 -1.76", "N5 | 2.42 0.50 -0.64 | 0.05 -0.03 -0.04 | 0.17 0.06 | -1.67 -1.70", "N6 | 0.82 1.42 1.96 | -0.01 0.01 0.08 | 0.16 0.06 | -1.67 -1.70", "N7 | 0.81 3.23 -0.64 | 0.02 0.08 -0.01 | 0.14 0.06 | -1.68 -1.70", "Ga1 | 2.40 4.16 0.01 | 0.00 0.01 0.00 | 0.02 0.01 | 1.69 1.68"]}, "curves_in_HSE06": {"columns": "x | Q in u½Å | the cell's energy in eV above its own minimum, of B_Ga–Fe_Ga(0) | of B_Ga–Fe_Ga(-1). Brackets mark a point that the curve leaves out, as one charge's electrons are changing their state there or before it, and a dash one that wasn't obtained.", "points": ["-2.32 | -2.32 | 2.612 | (3.996)", "-1.73 | -1.73 | 1.411 | 3.101", "-1.15 | -1.15 | 0.611 | 1.911", "-0.57 | -0.57 | 0.146 | 1.007", "0.00 | 0.00 | 0.000 | 0.403", "0.25 | 0.25 | 0.027 | 0.225", "0.50 | 0.50 | 0.106 | 0.100", "0.75 | 0.75 | 0.237 | 0.025", "1.00 | 1.00 | 0.416 | 0.000", "1.59 | 1.59 | 1.029 | 0.137", "2.25 | 2.25 | 1.986 | 0.594", "2.92 | 2.92 | 3.266 | 1.393", "3.64 | 3.65 | 4.921 | 2.592"]}, "host_crystal": {"primitive_cell_Å": ["3.1839 0.0000 0.0000", "-1.5920 2.7574 0.0000", "0.0000 0.0000 5.1846"], "supercell_matrix": [[3, -1, 1], [-2, -3, 2], [1, -2, -2]], "nearest_image_Å": 12.6, "means_over_directions_in_r²SCAN": {"optical_permittivity": 5.43, "static_permittivity": 9.95, "mean_longitudinal_optical_phonon_meV": 91}, "masses_of_one_band_and_valley_in_HSE06": {"electron": {"density_of_states": 0.2, "harmonic_mean": 0.2}, "hole": {"density_of_states": 1.4, "harmonic_mean": 0.51}}}, "run_times": ["HSE06 relaxation and search for lower electronic states in our DFT code, 3 runs (156 atoms): 28 to 67 s each on one H100.", "HSE06 in our DFT code: both charges' relaxations, the points of both curves, and the searches for lower electronic states (156 atoms): 333 s on one H100.", "HSE06 relaxation of the perfect supercell, and band edges in the primitive cell, in our DFT code (156 atoms): 19 s on one H200.", "HSE06 electron–phonon couplings with the band edges in our DFT code (156 atoms): 242 s on one H100.", "DD-r²SCAN in our DFT code: both charges' relaxations, the points of both curves, and the searches for lower electronic states (156 atoms): 340 s on one H100.", "DD-r²SCAN relaxation of the perfect supercell, and band edges in the primitive cell, in our DFT code (156 atoms): 17 s on one H200.", "HISS in our DFT code: both charges' relaxations, the points of both curves, and the searches for lower electronic states (156 atoms): 391 s on one H100.", "HISS relaxation of the perfect supercell, and band edges in the primitive cell, in our DFT code (156 atoms): 28 s on one H200.", "r²SCAN in our DFT code: both charges' relaxations, the points of both curves, and the searches for lower electronic states (156 atoms): 1,691 s on 32 vCPUs (AMD EPYC 9755).", "r²SCAN relaxation of the perfect supercell, and band edges in the primitive cell, in our DFT code (156 atoms): 12 s on one H200."]}